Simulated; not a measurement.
{"formula": "Cd4Te3Se", "space_group": "P-43m", "property": "barrier to an atom's migration", "of": {"atom": "Se", "mechanism": "interstitial", "path": "the easiest"}, "method": {"name": "HSE06 in a supercell, on paths from nudged elastic bands in the learned potential PET-MAD", "program": "The DFT code, with UPET 0.3.1 and ASE 3.30 for the paths", "known_error": "In our tests on 21 barriers of charged defects in insulators, nearly all of them vacancies, HSE06 missed the measured one by 0.16 eV on average and was too low in 17, where r²SCAN missed by 0.13 eV; none of those defects was neutral."}, "notes": ["The barrier is the least energy, above the lowest form of one isolated interstitial, at which the hops that were found join into an endless path. The energy to make the interstitial, its binding to other defects, and zero-point motion are left out.", "The supercell has 64 atoms and repeats every 12.8 Å, with the crystal's lattice held. The supercell is neutral, but its interstitial may pass charge to the crystal's bands, and a real one may be charged. The lattice is r²SCAN+rVV10's, and HSE06's own could give another barrier. Nothing is added to HSE06 for the dispersion forces that the ground state's method has.", "The potential's own values and the hops' lengths come from structures that the learned potential PET-MAD relaxed and DFT didn't. The potential was trained on r²SCAN.", "HSE06 samples the supercell's whole zone with one special k-point.", "For such a defect a potential can be much farther from DFT than for a simple ion in a salt.", "Fixed settings of the search for hops, unless a run says otherwise: BFGS relaxes the defect's forms to 0.015 eV/Å or for 150 steps, whichever comes first. A band starts with 5 to 9 images between its ends, and has springs of 1 eV/Å² and the improved tangent. FIRE moves it to 0.3 eV/Å or for 25 steps, and then, with its top image climbing and looser limits for the others, to 0.04 eV/Å or for 80 steps. A band that passes a resting place is split there. A top image that hasn't settled is then moved on its own, by BFGS. A hop is given up if its ends relax to other places, if over 0.12 eV/Å is left on its top image, or if an atom jumps over 2.2 Å between images. In a larger cell BFGS relaxes each form and saddle to 0.01 eV/Å or for 110 steps, with a saddle kept from moving along its band. Any band still running 120 minutes into the search is stopped, and so is any relaxation at 180 minutes.", "Fixed settings of DFT's correction of a hop: it takes up to 10 quasi-Newton steps, which start from the potential's force constants and move no atom over 0.2 Å. They end once the next is predicted to change the energy by under 0.02 eV, or 0.06 after the last that is allowed, and that change is added. A saddle whose first forces reach 0.15 eV/Å (rms) is also tested by a step off it, if any step is left. HSE06 takes its own such steps after the semilocal functional's, from that one's geometry and force constants wherever it has settled the cell.", "The values leave out spin–orbit coupling.", "The remaining notes are on the crystal's structure and ground state.", "Without spin–orbit coupling, a narrow gap in r²SCAN+rVV10 of a compound of Sb, Te, Hg or Tl can be too wide as well as too narrow.", "With spin–orbit coupling a gap in r²SCAN+rVV10 is usually too narrow, so it needn't be nearer the real one than the gap without."], "caution": "Some of these results are doubtful; see the notes after them.", "values": {"barrier_eV": 0.61, "path_crosses_the_crystal": "in all three directions", "hops_calculated_in_DFT": [{"between": "form B and form B", "length_Å": 2.36, "saddle_above_the_lowest_form_eV": 0.44}, {"between": "form B and form B", "length_Å": 1.78, "direction": "along ⟨110⟩", "saddle_above_the_lowest_form_eV": 0.61}], "energy_above_the_lowest_form_eV": {"form A": 0.0, "form B": 0.17}, "neighbours_of_the_moving_atom": {"at_the_limiting_saddle": "1 Cd at 2.51 Å and 2 Te at 2.80 Å", "nearest_other_atom_there": "Cd at 3.35 Å", "nearest_Cd_there_had_they_not_moved": "1.92 Å"}, "by_the_learned_potential_alone": {"barrier_without_size_correction_eV": 0.35, "energies_along_the_limiting_hop_without_size_correction_eV": [0.04, 0.09, 0.25, 0.35, 0.27, 0.1, 0.04], "limiting_hop_bows_by_Å": 0.2}}, "structure": {"cell": {"a": 6.414}, "sites": [["Cd", "4e", 0.2409, 0.2409, 0.2409], ["Te", "3c", 0, 0.5, 0.5], ["Se", "1a", 0, 0, 0]], "relaxed_in": "r²SCAN+rVV10", "starting_structure": "an ordered model of a disordered alloy, made by putting other elements into a structure from the Materials Project or the Crystallography Open Database and relaxing it with the learned potential PET-OMat"}, "ground_state": {"method": "r²SCAN+rVV10", "program": "dft", "energy_above_hull_meV_per_atom": 11, "magnetic_order": "none"}, "notes_on_the_results": {"notes": ["As the potential relaxes it in this supercell, without DFT, the interstitial can rest in several forms. Form A is a pair of Se atoms 2.37 Å apart, in place of one on a site of Se. Form B, which is 0.04 eV higher, is at (0.11, 0.31, 0.58), with 1 Te at 2.58 Å and 2 Cd at 2.60 to 2.70 Å (1 atom of Te has moved 1.2 Å).", "The path passes a resting place that DFT didn't calculate, and that the potential, on a structure that it alone relaxed, puts within 0.17 eV of the lowest form. If DFT had it lower than that form, the barrier would be higher by the difference. For the lowest interstitial and the other saddle, DFT's energy is that of a structure which the potential relaxed and DFT didn't, since DFT's forces on it were already small.", "The barrier isn't corrected for the strain between the defect and its periodic copies, which is often worth 0.1 eV. The potential's correction, from a cell of 256 atoms (22.2 Å), wasn't applied, since the potential is too far from HSE06 here.", "For comparison, r²SCAN+rVV10 by the DFT code puts the limiting saddle 0.56 eV above the same form of the interstitial, in the same supercell, where HSE06 has 0.61. The semilocal functional's forces were already small for the interstitial, which it left as the potential had relaxed it.", "The interstitial and the saddle were both started with a spin, and ended with none.", "On the interstitial as the potential had relaxed it, HSE06 found forces of 0.03 eV/Å (rms), so small that the gain from relaxing was only estimated. On the saddle as r²SCAN+rVV10 had relaxed it, HSE06 found forces of 0.03 eV/Å (rms), so small that the gain from relaxing was only estimated.", "In the supercell the potential has 0.35 eV for the saddle that limits its own easiest path, and on the same structures, with no atom moved, a second potential, PET-OMat, has 0.33 eV.", "The search follows a limited number of forms and hops, and can miss a lower path. Of 7 candidate hops, 6 were followed to a saddle."]}, "run_times": {"this_property": ["HSE06 single point (8 atoms, 3×3×3 k-mesh): 14 s on 16 vCPUs (AMD EPYC).", "HSE06 single point, 5 runs (65 atoms, 1 k-point, spin-polarised): 3.1 to 3.8 min each on 32 vCPUs (AMD EPYC), summing to 17 min.", "The learned potential PET-MAD, relaxations and nudged elastic bands for an interstitial's hops (65 atoms, at least 6 paths, minima and saddles relaxed again with 257 atoms): 4.2 min on 16 vCPUs (Intel Xeon).", "The learned potential PET-MAD, finite-difference Hessian to precondition DFT's steps, 4 runs (65 atoms): 43 to 51 s each on 4 vCPUs (AMD EPYC), summing to 3.2 min.", "r²SCAN+rVV10 single point, 5 runs (65 atoms, 1 k-point, spin-polarised): 29 to 37 s each on 16 vCPUs (AMD EPYC), summing to 2.8 min.", "Together these used 11 vCPU-hours."]}}